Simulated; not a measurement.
{"formula": "Ba3Rh2Sn3", "space_group": "Cmcm", "property": "Mössbauer parameters", "of": {"nucleus": "119Sn"}, "method": {"name": "r²SCAN", "program": "dft", "known_error": "In our tests its isomer shifts missed 27 measured ones by 0.12 mm/s on average, and its splittings were typically a quarter off, and too large for tin(II)."}, "notes": ["The parameters are for atoms at rest. Velocities are for the γ ray of 23.87 keV. The splitting has the sign of eQVzz, for the excited level's tabulated quadrupole moment Q of −132 mb (Stone, IAEA, INDC(NDS)-0833, 2021). A site's number counts its element's sites in the structure's order.", "The isomer shift is against CaSnO₃ or SnO₂, from the density at the nucleus by a straight line that is fitted to the measured shifts of 27 sites. How well it ranks similar crystals hasn't been tested.", "Spin–orbit coupling is left out, which can move the gradients at and beside Sn. In our tests it moved some heavy elements' by next to nothing, and Bi's in Bi₂Se₃ by over half."], "structure": {"cell": {"a": 4.639, "b": 12.428, "c": 16.766}, "sites": [["Ba", "4c", 0, 0.1474, 0.25], ["Ba", "8f", 0, 0.4461, 0.1053], ["Rh", "8f", 0, 0.2645, 0.6079], ["Sn", "4c", 0, 0.8469, 0.25], ["Sn", "8f", 0, 0.1746, 0.0388]], "relaxed_in": "r²SCAN", "starting_structure": "a calculated one from the Alexandria database"}, "values": {"sites": {"Sn1": {"isomer_shift_mm_per_s": 1.95, "quadrupole_splitting_mm_per_s": -0.57, "Vzz_1e21_V_per_m2": 6.86, "asymmetry": 0.23, "Vzz_axis": "along a"}, "Sn2": {"isomer_shift_mm_per_s": 1.96, "quadrupole_splitting_mm_per_s": -0.58, "Vzz_1e21_V_per_m2": 6.87, "asymmetry": 0.31, "Vzz_axis": "at 61° to its shortest bond (to Rh)"}}, "mean_isomer_shift_mm_per_s": 1.96}, "ground_state": {"method": "r²SCAN", "program": "dft", "energy_above_hull_meV_per_atom": 78, "magnetic_order": "none"}, "notes_on_the_results": {"notes": ["By Löwdin's projections, Sn1's valence shell holds 1.36 s and 2.96 p electrons, of which the p orbital along the axis of Vzz holds 0.95 electrons, and the two across it 1.01 each on average; Sn2's valence shell holds 1.39 s and 2.65 p electrons, of which the p orbital along the axis of Vzz holds 0.88 electrons, and the two across it 0.88 each on average. These counts move charge from anions to cations, so they compare only between sites with like neighbours, and to about 0.03 electron. In our tests an imbalance of under 0.2 electron followed the gradient poorly. In a few test crystals an s electron was worth about +3.6 mm/s of shift, and a p electron −0.4."]}, "run_times": {"this_property": ["r²SCAN single point with electric field gradients, 2 runs (16 atoms): 18 s (192 k-points) and 34 s (450 k-points) on 16 vCPUs (Intel Xeon).", "r²SCAN single point (16 atoms, 192 k-points): 34 s on 16 vCPUs (Intel Xeon).", "Together these used 23 vCPU-minutes."]}}